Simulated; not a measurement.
{"material": "amorphous In₀.₆Nb₀.₄O₁.₉ on 4H-SiC", "family": "amorphous insulators on GaN and silicon carbide", "design": {"channel": "4H-SiC", "host": "In", "guest": "Nb", "share": 0.4, "nitrogen": 0}, "what": "one cell of amorphous In₀.₆Nb₀.₄O₁.₉", "formula": "In23Nb15O72", "method": "Quenched from the melt with the learned potential PET-MAD, which also gave the vibrations, and relaxed with its cell in r²SCAN (our DFT code). The gap with vibrations is from one snapshot, so its difference from the gap at rest is noisy. A gap is at Γ. It passes over one filled level for every 20 anions, and up to as many empty ones that are spread over fewer than ten atoms. The optical permittivity is from r²SCAN in VASP.", "check_against_measurements": {"summary": "Barriers for holes were compared with 18 photoemission values from three groups, mostly of simple oxides on GaN. A change of insulator within one group's values was 0.63 eV off, against 1.03 eV for predicting no change, but among the metal oxides alone it was hardly better than predicting no change. Barriers for electrons failed the same check (1.6 eV off, no better than no change), and oxynitrides, the interface's own dipole and the other properties are unchecked.", "properties": {"barrier for holes": {"bar": "missed, with an error in a change of 0.63 eV, where 0.5 was allowed and predicting no change gives 1.03", "least_change_taken_as_resolved": "0.65 eV"}}, "failed": {"barrier for electrons": "an error in a change of 1.63 eV, against a bar of 0.50 and 1.60 for predicting no change"}}, "known_limit": "Against 12 measured cases on GaN and SiC, ten of this method's conduction edges were within about 0.8 eV, as often high as low. MgO's was about 3 eV too low, and that of an oxide of Al and Ti 1.5 eV too high. So a change in the barrier for electrons between insulators was no better than predicting none.", "caveats": ["By our own rule, a cell is partly crystallised if its cations' strongest Bragg peak is over half a perfect crystal's. Glassy ones have 0.15 to 0.4 of it, and some lie between.", "The hybrid's gaps of these glasses can miss those of real films by about 2 eV either way. Silica's is 9.9 eV against a measured 8.9 (Afanas'ev and Stesmans, 2000), and MgO's barriers on GaN are 2.3 eV for holes and 0.1 for electrons, against a measured 1.2 and 2.8 (Supardan and colleagues, 2019)."], "quench_ps": 14.1, "partly_crystallised": false, "density_g_cm3": 5.265, "optical_permittivity_zz": 3.844, "gap_ev": {"r2scan": 3.134, "hse06": 4.19, "dielectric_dependent_pbe0": 5.029, "dielectric_dependent_pbe0_with_vibrations": 4.906}, "cations": {"In": {"anions_around": 5.304, "median_bond_angstrom": 2.15}, "Nb": {"anions_around": 5.267, "median_bond_angstrom": 1.942}}, "largest_force_left_ev_angstrom": 0.047, "structure_from_learned_potential": {"lattice_angstrom": [[11.801, 0.0, 0.0], [0.0, 11.801, 0.0], [0.0, 0.0, 11.801]], "sites_fractional": [["O", 0.1532, 0.7822, 0.5874], ["In", 0.4505, 0.9851, 0.2475], ["O", 0.601, 0.8144, 0.6324], ["O", 0.2525, 0.238, 0.5413], ["In", 0.8511, 0.0835, 0.5589], ["O", 0.1407, 0.3616, 0.7875], ["In", 0.6253, 0.9933, 0.6817], ["O", 0.6875, 0.5994, 0.6889], ["O", 0.5375, 0.6078, 0.4566], ["Nb", 0.4057, 0.1206, 0.5253], ["O", 0.7015, 0.4715, 0.0507], ["Nb", 0.5834, 0.7114, 0.7466], ["O", 0.7791, 0.1595, 0.4057], ["Nb", 0.066, 0.8355, 0.4689], ["O", 0.9882, 0.3609, 0.4018], ["O", 0.5199, 0.4324, 0.6264], ["O", 0.2789, 0.1776, 0.962], ["Nb", 0.5694, 0.8865, 0.9697], ["In", 0.7102, 0.6519, 0.9835], ["O", 0.5118, 0.2439, 0.496], ["O", 0.3883, 0.3932, 0.8378], ["In", 0.9907, 0.2739, 0.7758], ["In", 0.1271, 0.1059, 0.5635], ["O", 0.6927, 0.7901, 0.8504], ["Nb", 0.2581, 0.2733, 0.0883], ["O", 0.391, 0.2827, 0.1712], ["O", 0.0358, 0.9228, 0.8001], ["O", 0.8252, 0.6362, 0.1341], ["In", 0.8053, 0.3234, 0.3609], ["In", 0.7003, 0.5524, 0.5089], ["O", 0.5057, 0.0079, 0.5528], ["O", 0.6967, 0.9961, 0.9884], ["O", 0.4796, 0.9691, 0.0667], ["O", 0.332, 0.6691, 0.5321], ["O", 0.9776, 0.1856, 0.6233], ["Nb", 0.1242, 0.0283, 0.8654], ["O", 0.2302, 0.6355, 0.8205], ["Nb", 0.8815, 0.5605, 0.722], ["O", 0.8415, 0.0245, 0.1964], ["In", 0.1851, 0.6117, 0.6462], ["O", 0.0059, 0.9677, 0.5311], ["In", 0.8049, 0.8082, 0.5467], ["Nb", 0.4232, 0.535, 0.5355], ["O", 0.9556, 0.7313, 0.4351], ["O", 0.6343, 0.3604, 0.8024], ["O", 0.22, 0.4089, 0.03], ["O", 0.6403, 0.3744, 0.2693], ["Nb", 0.7401, 0.0305, 0.3036], ["In", 0.2179, 0.3945, 0.4568], ["O", 0.4093, 0.1718, 0.6997], ["O", 0.286, 0.46, 0.6186], ["O", 0.9093, 0.2708, 0.2148], ["O", 0.2767, 0.953, 0.863], ["In", 0.5837, 0.7548, 0.3439], ["O", 0.7109, 0.1446, 0.6556], ["O", 0.8715, 0.5468, 0.561], ["O", 0.7694, 0.2336, 0.0049], ["O", 0.8838, 0.7294, 0.6869], ["O", 0.4279, 0.8337, 0.3467], ["O", 0.0395, 0.7948, 0.1825], ["O", 0.5307, 0.1834, 0.9694], ["O", 0.6204, 0.9193, 0.2784], ["O", 0.8236, 0.505, 0.3204], ["In", 0.4038, 0.0951, 0.8653], ["O", 0.7916, 0.9501, 0.44], ["O", 0.8581, 0.395, 0.7378], ["In", 0.9489, 0.2242, 0.0484], ["Nb", 0.6507, 0.1359, 0.0482], ["In", 0.2842, 0.2991, 0.7171], ["O", 0.129, 0.5456, 0.48], ["O", 0.2792, 0.9917, 0.203], ["O", 0.2612, 0.79, 0.0626], ["O", 0.8987, 0.8013, 0.9715], ["O", 0.718, 0.3822, 0.5009], ["O", 0.799, 0.9429, 0.6738], ["In", 0.634, 0.292, 0.6222], ["Nb", 0.1782, 0.8905, 0.1452], ["In", 0.2986, 0.7771, 0.8895], ["Nb", 0.9578, 0.7076, 0.0793], ["O", 0.5708, 0.5798, 0.891], ["O", 0.1912, 0.3395, 0.2909], ["O", 0.1097, 0.2096, 0.1365], ["O", 0.7265, 0.7092, 0.4323], ["O", 0.0359, 0.5605, 0.7426], ["O", 0.9578, 0.3655, 0.9407], ["O", 0.4146, 0.1204, 0.3588], ["O", 0.0757, 0.134, 0.3877], ["O", 0.0024, 0.1381, 0.9033], ["In", 0.8696, 0.8537, 0.8096], ["In", 0.9694, 0.5446, 0.4184], ["In", 0.1275, 0.4958, 0.9013], ["Nb", 0.5138, 0.4679, 0.7944], ["O", 0.6015, 0.616, 0.2308], ["O", 0.2775, 0.004, 0.5291], ["O", 0.1727, 0.8508, 0.355], ["O", 0.6186, 0.7743, 0.065], ["O", 0.1713, 0.1238, 0.7436], ["O", 0.1131, 0.975, 0.0313], ["In", 0.3165, 0.8372, 0.4768], ["In", 0.7816, 0.3924, 0.9071], ["O", 0.3915, 0.4325, 0.4122], ["O", 0.4736, 0.7835, 0.8685], ["In", 0.4842, 0.2922, 0.3213], ["O", 0.459, 0.6116, 0.7045], ["Nb", 0.7052, 0.5091, 0.2052], ["Nb", 0.057, 0.2541, 0.2962], ["O", 0.5381, 0.9891, 0.8286], ["O", 0.8264, 0.575, 0.8767], ["O", 0.0541, 0.6072, 0.0156], ["O", 0.6244, 0.1325, 0.2102]]}, "structure_after_r2scan": {"lattice_angstrom": [[12.131, 0.129, 0.125], [0.129, 11.847, -0.175], [0.125, -0.175, 11.386]], "sites_fractional": [["O", 0.1465, 0.7831, 0.5761], ["In", 0.4396, 0.9798, 0.2518], ["O", 0.6116, 0.8132, 0.6264], ["O", 0.2531, 0.2389, 0.5441], ["In", 0.8535, 0.0801, 0.564], ["O", 0.1439, 0.363, 0.7966], ["In", 0.6269, 0.992, 0.6783], ["O", 0.6848, 0.5962, 0.6885], ["O", 0.5393, 0.6102, 0.4607], ["Nb", 0.4047, 0.1195, 0.5286], ["O", 0.706, 0.4715, 0.0476], ["Nb", 0.5864, 0.7127, 0.7446], ["O", 0.777, 0.1587, 0.4128], ["Nb", 0.0616, 0.8313, 0.4542], ["O", 0.9933, 0.3564, 0.4029], ["O", 0.5172, 0.4301, 0.6263], ["O", 0.286, 0.1942, 0.9651], ["Nb", 0.5681, 0.8888, 0.9716], ["In", 0.7085, 0.6554, 0.9893], ["O", 0.5149, 0.2355, 0.4945], ["O", 0.3931, 0.4054, 0.8439], ["In", 0.0008, 0.2725, 0.7773], ["In", 0.1303, 0.1043, 0.5578], ["O", 0.6888, 0.7896, 0.8519], ["Nb", 0.2588, 0.2917, 0.0972], ["O", 0.3937, 0.2955, 0.1697], ["O", 0.0383, 0.9076, 0.7981], ["O", 0.8209, 0.6413, 0.1413], ["In", 0.8103, 0.3189, 0.362], ["In", 0.7022, 0.5519, 0.504], ["O", 0.5026, 0.006, 0.5538], ["O", 0.691, 0.9958, 0.9818], ["O", 0.4754, 0.9771, 0.0687], ["O", 0.3309, 0.6697, 0.5349], ["O", 0.9791, 0.1828, 0.6195], ["Nb", 0.1203, 0.0166, 0.8636], ["O", 0.2291, 0.6441, 0.8187], ["Nb", 0.8895, 0.5588, 0.7222], ["O", 0.8157, 0.0251, 0.186], ["In", 0.1834, 0.6157, 0.6392], ["O", 0.0058, 0.9666, 0.5181], ["In", 0.8037, 0.8026, 0.543], ["Nb", 0.4272, 0.5364, 0.5363], ["O", 0.9544, 0.7259, 0.4301], ["O", 0.6378, 0.3631, 0.8004], ["O", 0.2238, 0.427, 0.0372], ["O", 0.647, 0.3769, 0.2719], ["Nb", 0.7283, 0.0322, 0.3099], ["In", 0.2308, 0.3925, 0.4527], ["O", 0.4048, 0.1749, 0.7048], ["O", 0.2879, 0.4649, 0.6198], ["O", 0.9133, 0.2531, 0.2208], ["O", 0.2765, 0.9543, 0.8645], ["In", 0.5824, 0.7567, 0.3426], ["O", 0.7088, 0.1418, 0.6588], ["O", 0.8691, 0.5475, 0.5561], ["O", 0.7669, 0.2309, 0.0069], ["O", 0.8795, 0.7271, 0.6874], ["O", 0.4243, 0.8253, 0.3418], ["O", 0.028, 0.8044, 0.1915], ["O", 0.5363, 0.1839, 0.9724], ["O", 0.6085, 0.9275, 0.2908], ["O", 0.8308, 0.4956, 0.3169], ["In", 0.4029, 0.0955, 0.8744], ["O", 0.7886, 0.947, 0.4392], ["O", 0.87, 0.396, 0.7321], ["In", 0.9435, 0.2135, 0.0465], ["Nb", 0.6523, 0.137, 0.0518], ["In", 0.2904, 0.3101, 0.7234], ["O", 0.1321, 0.5414, 0.4709], ["O", 0.2745, 0.9892, 0.2028], ["O", 0.2546, 0.7838, 0.0667], ["O", 0.8892, 0.8074, 0.9796], ["O", 0.7203, 0.3818, 0.5052], ["O", 0.8007, 0.9427, 0.677], ["In", 0.6325, 0.2878, 0.6181], ["Nb", 0.1736, 0.8889, 0.1529], ["In", 0.3038, 0.7809, 0.8904], ["Nb", 0.949, 0.7146, 0.0871], ["O", 0.5733, 0.5859, 0.897], ["O", 0.1951, 0.3352, 0.283], ["O", 0.1088, 0.2195, 0.1255], ["O", 0.7263, 0.7055, 0.4217], ["O", 0.0405, 0.5623, 0.7401], ["O", 0.9489, 0.3547, 0.9433], ["O", 0.4074, 0.124, 0.3564], ["O", 0.0888, 0.1263, 0.3768], ["O", 0.9982, 0.1271, 0.8977], ["In", 0.8696, 0.8562, 0.8129], ["In", 0.9743, 0.5383, 0.4143], ["In", 0.1396, 0.5103, 0.9026], ["Nb", 0.5184, 0.4724, 0.7986], ["O", 0.602, 0.6142, 0.2271], ["O", 0.2809, 0.0031, 0.5262], ["O", 0.177, 0.8439, 0.3433], ["O", 0.6175, 0.7835, 0.0747], ["O", 0.1632, 0.1145, 0.7427], ["O", 0.1089, 0.9728, 0.0355], ["In", 0.3099, 0.8337, 0.4747], ["In", 0.7836, 0.3873, 0.9009], ["O", 0.3995, 0.4299, 0.4105], ["O", 0.4742, 0.7846, 0.8729], ["In", 0.4968, 0.2825, 0.3134], ["O", 0.4624, 0.6143, 0.7083], ["Nb", 0.7086, 0.5083, 0.2067], ["Nb", 0.0624, 0.2495, 0.2925], ["O", 0.5311, 0.9859, 0.8254], ["O", 0.8264, 0.5766, 0.8776], ["O", 0.046, 0.6136, 0.0183], ["O", 0.618, 0.145, 0.2216]]}, "run_times": ["r²SCAN and HSE06 on the channel's crystal in our DFT code (8 atoms): 8 s on 16 vCPUs (Intel Xeon).", "melt, quench and vibrations of the glass with PET-MAD, 6 runs (110 atoms): 2,254 to 3,776 s each on 4 vCPUs (AMD EPYC).", "r²SCAN relaxation of the glass in our DFT code, 6 runs (110 atoms): 242 to 1,041 s each on 16 vCPUs (Intel Xeon).", "levels of the glass in our DFT code, once with HSE06 and twice with dielectric-dependent PBE0, 6 runs (110 atoms): 307 to 687 s each on 16 vCPUs (AMD EPYC, Intel Xeon).", "melt and quench of the insulator on the channel with PET-MAD, 10 runs (279 atoms): 1,033 to 1,771 s each on 16 vCPUs (AMD EPYC, Intel Xeon).", "r²SCAN relaxation of the stack in our DFT code, 10 runs (375 atoms): 242 to 481 s each on 16 vCPUs (Intel Xeon)."]}